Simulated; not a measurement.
{"formula": "Y3Ni4Ga4", "space_group": "I-43m", "property": "optical response and colour of a metal", "method": {"name": "r²SCAN", "program": "dft", "known_error": "In our tests on 21 metals, its reflectance near 633 nm missed the measured one by 4 percentage points in the median, but by 19 to 28 in copper, TiN and AuAl₂, and in an earlier test by 38 in VN."}, "notes": ["The spectrum is that of independent particles, without local fields or spin–orbit coupling. The free electrons' damping isn't calculated, but taken as 0.1 eV. The transitions between bands are smeared by 0.1 eV, and their lifetimes, which would smooth peaks and dips, are left out.", "A reflectance is a flat surface's at normal incidence, and the colour is that of its mirror reflection in daylight. They and ε are means over polarisations. The film is free-standing and has that mean ε, and the sunlight is AM1.5G. The sphere is far smaller than the wavelength, and a value for a range is a mean over photon energy. The dip is the lowest clear local minimum from 390 to 750 nm, and its place is only rough.", "These are the figures of the magnetic order that is given, and can change much with that order. The plasma energy and colour can be far off if the moments are false.", "The lowest plasmon is taken as the first energy at which ε₁ rises through zero with an ε₂ under 2, or under 5 if that zero is sharp. The strongest peak of energy loss can lie far higher. Over 8 eV ε₁ often grazes zero, so the plasmon can be many eV wide, and another zero could have counted. Its energy hasn't been tested against measurement."], "caution": "The crystal's structure or ground state is in some doubt; see the notes after the results.", "values": {"unscreened_plasma_energy_of_free_electrons_eV": 2.93, "lowest_plasmon_eV": 13.98, "interband_onset_eV": null, "reflectance_percent": {"450 nm": 45, "550 nm": 48, "633 nm": 58, "650 nm": 58}, "permittivity_at_633_nm": {"ε1": -3.2, "ε2": 22}, "dip_in_reflectance": {"wavelength_nm": 520, "reflectance_percent": 44}, "interband_ε2": {"0.5 eV": 43, "0.75 eV": 53, "1 eV": 26, "1.25 eV": 24, "1.5 eV": 26, "2 eV": 20, "3 eV": 15, "5 eV": 7.3}, "plasmonic_quality_−ε1/ε2_at_633_nm": 0.15, "colour_CIELAB": {"L*": 76, "a*": 7, "b*": 5, "C*": 8}, "sunlight_absorbed_by_an_opaque_piece_percent": 46, "daylight_through_a_10_nm_film_percent": 29, "absorption_of_a_small_sphere_in_water_um2_per_um3": {"400 to 700 nm": 16, "700 to 1350 nm": 5.2}, "mean_interband_ε2_from_800_to_2500_nm": 34}, "structure": {"cell": {"a": 7.269}, "sites": [["Y", "6b", 0, 0.5, 0.5], ["Ni", "8c", 0.1225, 0.1225, 0.1225], ["Ga", "8c", 0.3032, 0.3032, 0.3032]], "relaxed_in": "r²SCAN", "starting_structure": "a calculated one from the Alexandria database"}, "ground_state": {"method": "r²SCAN", "program": "dft", "energy_above_hull_meV_per_atom": 51, "magnetic_order": "ferromagnetic"}, "notes_on_the_results": {"notes": ["The mean ε₁ first rises through zero at 0.42 eV, but with an ε₂ of 54 that is too damped to count as a plasmon. The lowest zero that is sharp, or has little loss, is the plasmon at 13.98 eV.", "Up to 8 eV, the mean ε₂ of the transitions between bands has local peaks of 54 at 0.7 eV and 8.8 at 5.5 eV. It is already over 1 at 0.3 eV, the lowest energy that is looked at, so no onset is given. A clear window, in which it stays under 1 just above the plasmon, is looked for only where the plasmon lies under 5 eV.", "The absorption of a small sphere of it in water has no strong, clear peak between 0.5 and 5 eV, but rises to 66 μm² per μm³ by 5 eV. The sphere's plasmon needs ε₁ near −3.5 and a small ε₂.", "The remaining notes are on the crystal's structure and ground state.", "Another structure of this formula, one from Alexandria in space group Immm, lies 7 meV per atom below the crystal.", "DFT often gives a metal weak moments that the real one lacks, so this one's may not be real."]}, "run_times": {"this_property": ["r²SCAN single point with independent-particle optics (11 atoms, 8×8×8 k-mesh, 173 bands, k·p interpolation between the k-points, spin-polarised): 6.0 min on 4 vCPUs (Intel Xeon)."]}}